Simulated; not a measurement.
{"formula": "MgGa5O8", "space_group": "F-43m", "property": "orbital make-up of the electronic states", "method": {"name": "r²SCAN, with Löwdin's projections of the states", "program": "our DFT code", "known_error": "In our tests on 61 crystals, our DFT code and VASP agreed within 0.05 eV on a centre and 1 point on a share nine times in ten, but another choice of orbitals often changes a share by 10 to 60% of itself, and typically moves a centre by 0.1 eV, or by 0.3 for an early metal's d and 0.7 for a metal's p."}, "notes": ["Our DFT code projects the states on free atoms' orbitals, made orthogonal by Löwdin's method, and our own script averages over energy, so counts and shares are approximate.", "A shell's centre is the mean energy of the middle 80% of its filled states, over all its element's atoms, and its marks are the means around their 10% and 90% points. Its count includes its share of the bonds, so a formally empty shell has one too.", "Energies are from the Fermi level, and states are counted down to −12 eV, or −17 for Ga 4s. A shell may have gaps between its marks, so its centre is a mean and needn't be a level. Weight in a distant band can pull a mark far out, and the centre too.", "Densities of states are of both spins, and are converged to about 5%, except beside narrow peaks and in dips. Those at the Fermi level are averaged over about 0.1 eV, so beside a steep edge they take in its tail.", "The rest of the states lies in shells that aren't named, such as most elements' outer s, or in no orbital, as between the atoms. Most metals' empty p shells aren't projected on, so their neighbours' counts and shares take in part of that weight."], "caution": "Some of these results are doubtful; see the notes after them.", "structure": {"cell": {"a": 8.416}, "sites": [["Mg", "4a", 0, 0, 0], ["Ga", "4c", 0.25, 0.25, 0.25], ["Ga", "16e", 0.6265, 0.6265, 0.6265], ["O", "16e", 0.386, 0.386, 0.386], ["O", "16e", 0.8632, 0.8632, 0.8632]], "relaxed_in": "r²SCAN", "starting_structure": "a calculated one from the Alexandria database"}, "values": {"filled_shells": {"Ga 4s": {"electrons_per_atom": 0.6, "centre_eV": -9.52, "lower_mark_eV": -10.9, "upper_mark_eV": -2.7}, "Ga 4p": {"electrons_per_atom": 0.8, "centre_eV": -8.02, "lower_mark_eV": -9.8, "upper_mark_eV": -5.8}, "O 2p": {"electrons_per_atom": 5.0, "centre_eV": -7.22, "lower_mark_eV": -10.1, "upper_mark_eV": -5.5}}, "states_at_the_fermi_level_per_eV_per_atom": 0.088, "mean_states_per_eV_per_atom_in_ranges_from_the_fermi_level": {"−1.5 to 0 eV": 0.042, "−0.3 to 0 eV": 0.08, "0 to 0.3 eV": 0.093, "0 to 1.5 eV": 0.08}, "shares_at_the_fermi_level_percent": {"Ga 4s": 39, "O 2p": 26, "Ga 4p": 16, "the rest": 19}, "states_at_the_fermi_level_per_eV_per_atom_of_its_element": {"Ga 4s": 0.095, "Ga 4p": 0.04, "O 2p": 0.041}}, "ground_state": {"method": "r²SCAN", "program": "our DFT code", "energy_above_hull_meV_per_atom": 117, "magnetic_order": "none"}, "notes_on_the_results": {"notes": ["What a shell has below the lowest energy that is counted, as in the 2s bands of N, O and F, is left out, so its count can be short. That limit may run through a band here, so the marks and centres of O 2p may depend on it.", "Within 1.5 eV of the Fermi level the density of states, per eV and atom and averaged over about 0.1 eV, is highest (0.27) at the upper end of that range. Unaveraged, it is under 0.002, as in a gap or a very light band, from about +0.72 to +1.17 eV.", "The remaining notes are on the crystal's structure and ground state.", "The ground state's Fermi level lies about 2.5 eV above a gap of about 2.8 eV, with 1 electron between them for every 14 atoms, and about 0.7 eV below a gap of about 0.4 eV, with 1 hole between them for every 14 atoms."]}, "run_times": {"this_property": ["Our DFT code, r²SCAN single point with density of states (14 atoms, 7×7×7 k-mesh, 14×14×14 k-mesh for the density of states): 12 s on 16 vCPUs (AMD EPYC)."]}}